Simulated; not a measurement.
{"formula": "AgGa5Te8", "space_group": "P-42m", "property": "spin–orbit splittings at the band edges", "method": {"name": "r²SCAN with spin–orbit coupling", "program": "dft", "known_error": "In our tests on 11 semiconductors with no atom heavier than tellurium, r²SCAN's split-off energies were typically 5% under the measured ones (in Carrier and Wei, arXiv:cond-mat/0403409), while its gaps are usually too narrow, and its spin splittings have had only one test against measurement (Sakano et al., arXiv:1205.3005)."}, "notes": ["The bands, and so the gap, were made self-consistent with spin–orbit coupling, with no atom moved.", "Coordinates of k are in the reciprocal axes of the conventional cell.", "The remaining notes are on the crystal's structure and ground state.", "r²SCAN+rVV10 puts Cu's and Ag's filled d levels too high, so such a compound's gap is typically 0.6 to 1.1 eV too narrow, and can close.", "With spin–orbit coupling a gap in r²SCAN+rVV10 is usually too narrow, so it needn't be nearer the real one than the gap without."], "caution": "Some of these results are doubtful; see the notes after them.", "values": {"r²SCAN_gap_without_the_coupling_eV": 0.61, "r²SCAN_gap_with_the_coupling_eV": 0.49, "valence_top_at": "Γ", "conduction_bottom_at": "near k = (0.5, 0.48, 0)", "valence_spin_splitting_meV": 0, "valence_spin_splitting_coefficient_α_eV_Å": 0.28, "conduction_spin_splitting_meV": 25, "conduction_spin_splitting_coefficient_α_eV_Å": 0.56}, "structure": {"cell": {"a": 5.921, "c": 12.251}, "sites": [["Ag", "1a", 0, 0, 0], ["Ga", "1b", 0.5, 0.5, 0.5], ["Ga", "4m", 0, 0.5, 0.2512], ["Te", "4n", 0.2301, 0.2301, 0.3877], ["Te", "4n", 0.2716, 0.2716, 0.8742]], "relaxed_in": "r²SCAN+rVV10", "starting_structure": "a calculated one, made by putting other elements into a structure from the Materials Project or the Crystallography Open Database and relaxing it with the learned potential PET-OMat"}, "ground_state": {"method": "r²SCAN+rVV10", "program": "dft", "energy_above_hull_meV_per_atom": 6, "magnetic_order": "none"}, "notes_on_the_results": {"notes": ["r²SCAN's gap with the coupling, 0.49 eV, is well under HSE06's with spin–orbit coupling, 0.83, which can make the spin splittings many times too large.", "Without the coupling, the conduction edge at Γ has three levels within 267 meV. With it, the second pair of levels there lies 76 meV higher than the first, and the third 260 meV higher. The closest fit to one threefold level has a split-off energy of under 1 meV. That doesn't count as a value, since the fit misses one of the levels by 4.6 meV.", "Without the coupling, the valence edge isn't a threefold level that lies clear of the other bands, so it gets no split-off energy.", "Spins at the valence edge: the band's two branches lie within 1 meV of each other. Near Γ they part by 2αk, with a linear coefficient α of 0.28 eV Å across [0 0 1] and next to nothing along it. The two branches carry next to no spin.", "Spins at the conduction edge: the band's two branches lie 25 meV apart. The edge lies 0.022 Å⁻¹ from M, where time reversal makes them meet, and 4.9 meV lower than the band there. Near M they part by 2αk, with a linear coefficient α of 0.56 eV Å across [0 0 1] and next to nothing along it. The two branches carry next to no spin. What they have is about 8% of a full spin, and its share on one axis, 50%, doesn't count.", "The remaining notes are on the crystal's structure and ground state.", "Another structure of this formula, one built by analogy with a form of AgIn₅Te₈, in space group C2, lies 6 meV per atom below the crystal."]}, "run_times": {"this_property": ["r²SCAN single point, 2 runs (14 atoms): 11 s (32 k-points) and 20 s (100 k-points) on 4 vCPUs (AMD EPYC).", "r²SCAN single point with band energies (14 atoms, 64 k-points, bands at 59 k-points): 20 s on 16 vCPUs (AMD EPYC).", "r²SCAN single point with band energies (14 atoms, 64 k-points, bands at 24 k-points): 31 s on 4 vCPUs (AMD EPYC).", "r²SCAN+SOC single point with band energies (14 atoms, 75 k-points, with a search for the band edges over many further k-points): 92 s on 16 vCPUs (AMD EPYC).", "Together these used 34 vCPU-minutes."]}}